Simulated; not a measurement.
{"formula": "YGa", "space_group": "Cmcm", "property": "relaxed structure and ground state", "method": {"name": "r²SCAN", "program": "VASP 6.6.1", "in_general": "The crystal is relaxed with density functional theory in VASP, a plane-wave PAW code, using r²SCAN, a meta-GGA functional, with spin. DFT starts from a learned potential's guess (PET-MAD or PET-OMat) where that lies near the starting structure, and from the starting structure too where the guess goes far. A few collinear magnetic orders are tried wherever a moment survives, and the relaxation keeps the starting symmetry unless such an order lowers it. All this is at 0 K, for perfectly ordered crystals, without zero-point energy, spin–orbit coupling, a Hubbard U or long-range dispersion forces. VASP gives the energies, forces and stresses, and our own optimiser moves the atoms and the cell, with the stress corrected for the finite cutoff."}, "caution": "Some of these results are doubtful; see the notes after them.", "structure": {"cell": {"a": 4.321, "b": 10.866, "c": 4.071}, "sites": [["Y", "4c", 0, 0.1393, 0.25], ["Ga", "4c", 0, 0.426, 0.25]], "relaxed_in": "r²SCAN", "starting_structure": "a measured one from the Crystallography Open Database", "before_relaxation": {"space_group": "Cmcm", "cell": {"a": 4.302, "b": 10.86, "c": 4.073}, "sites": [["Y", "4c", 0, 0.138, 0.25], ["Ga", "4c", 0, 0.417, 0.25]]}}, "values": {"volume_Å3_per_atom": 23.89, "density_g_per_cm3": 5.51, "formation_energy_eV_per_atom": -0.769, "cohesive_energy_eV_per_atom": 4.25, "band_gap_eV": 0.0, "magnetic_order": "ferromagnetic", "net_spin_moment_μB_per_formula_unit": 0.25, "largest_atomic_spin_moment_μB": 0.1}, "measured": ["Measured at an unlisted temperature: a = 4.302 Å, b = 10.860 Å and c = 4.073 Å (Schob and Parthé, Acta Crystallographica 19, 214, 1965; COD 2310244). The relaxed volume is 0.5% larger. In the measured cell, the relaxed fractional coordinates put every atom within 0.10 Å of its measured place."], "notes_on_the_results": {"notes": ["Relaxed YGa: space group Cmcm, 4 atoms in the primitive cell, 23.89 Å³ per atom, 5.51 g/cm³", "Neighbours: Y has 7 Ga (4 at 3.05, 1 at 3.11 and 2 at 3.17 Å) and 6 Y (2 at 3.65 and 4 at 3.82 Å). Ga has 2 Ga at 2.59 Å (103° apart) and 7 Y (4 at 3.05, 1 at 3.11 and 2 at 3.17 Å).", "Formation energy: −0.769 eV per atom, from hcp Y (space group P6_3/mmc, ferromagnetic in r²SCAN, unlike the real metal; the moments lower it by about 40 meV per atom) and α-Ga (space group Cmce).", "Cohesive energy: 4.25 eV per atom, from free atoms. The elements' own are Y 4.13, Ga 2.84. These all leave out spin–orbit coupling, which usually lowers a free atom's energy more than a bound one's, and so would probably lower the crystal's cohesive energy by up to about 0.06 eV per atom.", "Magnetism: ferromagnetic, with a net moment of 0.25 μB per formula unit (μ₀M = 0.062 T). The moments within atomic spheres, whose radii are about 0.4 of each atom's shortest bond and so grow with it, are Y 0.10 μB. DFT often gives a metal weak moments that the real one lacks, so these may not be real.", "This is the lowest state found from two collinear starts. On the structure relaxed from parallel spins, rougher runs with fewer k-points give the states these energies in meV per Y: parallel, 0; no moments, +10.7. With each relaxed and with the full k-points, the best other state lies 9.8 meV per Y higher.", "Band gap (r²SCAN): none, so it is a metal. The density of states at the Fermi level, averaged over about 0.1 eV, is 0.54 per eV per atom. Its spin polarisation is 42%, in favour of the majority spin."]}, "run_times": {"this_calculation": ["VASP, r²SCAN single point, 3 runs (4 atoms, light settings): from 71 s (240 k-points) to 3.3 min (240 k-points, spin-polarised) on 4 vCPUs (AMD EPYC), summing to 6.4 min.", "The learned potential PET-OMat, finite-difference Hessian to precondition DFT's relaxation, 4 runs (4 atoms): 6 to 11 s each on 4 vCPUs (Intel Xeon), summing to 32 s.", "VASP, r²SCAN relaxation, 3 runs (4 atoms): from 4.7 min (200 k-points, spin-polarised, 3 steps) to 28 min (1,200 k-points, spin-polarised, 6 steps) on 16 vCPUs, summing to 40 min.", "VASP, r²SCAN relaxation (4 atoms, 200 k-points, 3 steps): 5.2 min on 4 vCPUs (AMD EPYC).", "VASP, r²SCAN single point with band energies (4 atoms, 1,200 k-points, bands at 209 k-points, spin-polarised): 15 min on 16 vCPUs (Intel Xeon).", "Together these used 16 vCPU-hours."]}}